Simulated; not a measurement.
{"formula": "RbTiP2O7", "space_group": "P2_1/c", "property": "band gap", "method": {"name": "HSE06, without phonons or spin–orbit coupling", "program": "dft", "known_error": "In our tests on seven magnetic oxides of Ti or V, HSE06's gap was 0.9 to 2.2 eV wider than the measured one."}, "notes": ["Excitations within a partly filled d shell can absorb light far below this gap.", "Coordinates of k are in the reciprocal axes of the conventional cell.", "The remaining notes are on the crystal's structure and ground state.", "r²SCAN+U can choose the wrong magnetic order, or give one to a crystal that really has none.", "A U can give moments to a compound with one d electron that really has none, as it does the metal SrVO₃, and VO₂, whose ions really pair."], "caution": "The crystal's structure or ground state is in some doubt; see the notes after the results.", "values": {"band_gap_eV": 3.11, "gap_type": "direct", "valence_top_at": "zone-boundary point k = (0.5, 0, 0)", "conduction_bottom_at": "zone-boundary point k = (0.5, 0, 0)", "least_direct_gap_eV": 3.11, "sizes_of_the_largest_moments_within_atomic_spheres_μB": {"Ti": 0.71}}, "structure": {"cell": {"a": 7.55, "b": 10.335, "c": 8.282, "beta": 105.6}, "sites": [["Rb", "4e", 0.1879, 0.1825, 0.0538], ["Ti", "4e", 0.2362, 0.6005, 0.2594], ["P", "4e", 0.1328, 0.5976, 0.8287], ["P", "4e", 0.438, 0.6361, 0.687], ["O", "4e", -0.002, 0.5016, 0.2735], ["O", "4e", 0.0832, 0.7333, 0.7603], ["O", "4e", 0.1494, 0.5893, 0.0141], ["O", "4e", 0.3234, 0.6069, 0.5094], ["O", "4e", 0.3335, 0.5624, 0.8075], ["O", "4e", 0.371, 0.0785, 0.7722], ["O", "4e", 0.4469, 0.7209, 0.2312]], "relaxed_in": "r²SCAN+U (U = 1.4 eV on Ti)", "starting_structure": "a calculated one from the Materials Project"}, "ground_state": {"method": "r²SCAN+U", "program": "dft", "energy_above_hull_meV_per_atom": 0, "band_gap_eV": 1.94, "magnetic_order": "ferromagnetic", "kind_of_order_is_decided_in_this_method": false}, "notes_on_the_results": {"notes": ["Both edges belong to the majority spin.", "The remaining notes are on the crystal's structure and ground state.", "The magnetic order is undecided, since the lowest states are too close to rank with confidence.", "The gap depends on the order: in r²SCAN+U and on the same k-points, another state, with opposed spins and no net moment, has a gap that is 0.20 eV wider."]}, "run_times": {"this_property": ["HSE06 single point with band energies (44 atoms, 12 k-points, bands at 6 k-points, spin-polarised): 70 s on 32 vCPUs (AMD EPYC)."]}}